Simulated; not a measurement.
{"formula": "Cs2P2S6", "space_group": "Immm", "property": "band gap", "method": {"name": "HSE06, without phonons or spin–orbit coupling, but for the values that name the coupling", "program": "dft", "known_error": "In our tests on 150 semiconductors to which it gave 1 to 4 eV, HSE06 missed the measured gap by 0.3 eV on average, and was up to about 1 eV too narrow in ionic ones."}, "notes": ["HSE06's band edges were sought on its k-mesh, at points where the ground state's bands lie at or near their edges, and where its own levels pointed to a narrower gap. So a place that symmetry doesn't fix is usually taken from those bands, and is only rough.", "Coordinates of k are in the reciprocal axes of the conventional cell."], "values": {"band_gap_eV": 2.91, "gap_type": "indirect, but nearly direct", "valence_top_at": "near k = (0, 0, 0.32)", "conduction_bottom_at": "zone-boundary point k = (0, 0.5, 0.5)", "least_direct_gap_eV": 2.93, "least_direct_gap_at": "zone-boundary point k = (0, 0.5, 0.5)", "band_gap_with_spin_orbit_eV": 2.91}, "structure": {"cell": {"a": 7.136, "b": 8.711, "c": 9.458}, "sites": [["Cs", "4g", 0, 0.2655, 0], ["P", "4i", 0, 0, 0.3429], ["S", "4h", 0, 0.1791, 0.5], ["S", "8m", 0.2377, 0, 0.2361]], "relaxed_in": "r²SCAN+rVV10", "starting_structure": "a calculated one from the Materials Project"}, "ground_state": {"method": "r²SCAN+rVV10", "program": "dft", "energy_above_hull_meV_per_atom": 0, "band_gap_eV": 2.13, "magnetic_order": "none"}, "notes_on_the_results": {"notes": ["Spin–orbit coupling doesn't change the gap in r²SCAN on this structure, and so is taken not to change HSE06's."]}, "run_times": {"this_property": ["HSE06 single point with band energies (10 atoms, 45 k-points, bands at 7 k-points): 20 s on 16 vCPUs (AMD EPYC).", "r²SCAN single point, 2 runs (10 atoms): 6 s (32 k-points) and 6 s (144 k-points) on 4 vCPUs (AMD EPYC).", "r²SCAN single point with band energies, 2 runs (10 atoms, 32 k-points): 7 s (bands at 17 k-points) and 10 s (bands at 54 k-points) on 4 vCPUs (AMD EPYC).", "r²SCAN+SOC single point with band energies (10 atoms, 32 k-points, with a search for the band edges over many further k-points): 5 s on 16 vCPUs (AMD EPYC).", "Together these used 8.6 vCPU-minutes.", "Of these, the runs added for a study of the band edges with spin–orbit coupling (methods run: r²SCAN, r²SCAN+SOC) used 3.3 vCPU-minutes.", "A calculation may also rest on runs that weren't added for it."]}}